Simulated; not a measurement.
{"formula": "In3AsSe6", "space_group": "P-1", "property": "point defect", "of": {"defect": "As on In's site", "site": ["In", "2i", 0.347, 0.6409, 0.6429]}, "method": {"name": "HSE06 supercell at one k-point, with the atoms held where r²SCAN+rVV10 left them after a search in PBEsol, and corrected for its size", "program": "VASP 6.6.1, with our DFT code for the band gap and the permittivities, and pydefect 0.10.1 for the correction", "known_error": "This sort of defect wasn't checked systematically, but donors' levels deeper than 0.1 eV were 0.3 eV from measured ones on average, and anion vacancies' 0.5 eV."}, "notes": ["Charges from +2 to −2 were calculated, in a supercell of 60 atoms whose images lie 12.1 Å apart. There, at one mean-value k-point, away from Γ, VASP relaxed 20 defect structures with PBEsol, and then, with r²SCAN+rVV10, the best at each charge that the defect held. A relaxation stops, often at its first step in the second functional, once it is predicted to gain under 4 meV more in the first or 8 meV in the second, and that gain is counted. One that runs out of steps may have up to 50 meV left. The size correction (after Kumagai and Oba) uses a static permittivity of 13.2 to 18.9 by axis. Of three sites it is on the one that is lowest at a charge of +2, by 0.08 and 0.10 eV in PBEsol. Its other charges were started only there, and on another site its levels may differ.", "Only the nearest neighbours are listed, so longer bonds may be left out."], "caution": "The crystal's structure or ground state is in some doubt; see the notes after the results.", "values": {"host_band_gap_eV": 1.41, "stable_charges": [0], "transition_levels": []}, "structure": {"cell": {"a": 4.043, "b": 11.41, "c": 12.851, "alpha": 108.5, "beta": 92.4, "gamma": 102.27}, "sites": [["In", "2i", 0.0411, 0.1721, 0.1185], ["In", "2i", 0.2369, 0.6769, 0.2775], ["In", "2i", 0.347, 0.6409, 0.6429], ["As", "2i", 0.1261, 0.0899, 0.7663], ["Se", "2i", 0.0459, 0.192, 0.3383], ["Se", "2i", 0.2651, 0.5461, 0.4054], ["Se", "2i", 0.2572, 0.9506, 0.0939], ["Se", "2i", 0.2898, 0.3358, 0.8579], ["Se", "2i", 0.2704, 0.9144, 0.3806], ["Se", "2i", 0.3694, 0.6657, 0.8599]], "relaxed_in": "r²SCAN+rVV10", "starting_structure": "a calculated one from the Alexandria database"}, "ground_state": {"method": "r²SCAN+rVV10", "program": "our DFT code", "energy_above_hull_meV_per_atom": 35, "magnetic_order": "none"}, "notes_on_the_results": {"notes": ["VASP then ran HSE06 on two of the defect's structures and on the perfect cell, with the atoms held. Those are the states that were stable in r²SCAN or might become so, and the hybrid hasn't tested any other charge. The valence-band top is the perfect cell's highest level, moved by r²SCAN's step from its k-point to the true top, and the gap of 1.4 eV is HSE06's by our DFT code.", "The defect is neutral at every Fermi level, with no level found in the gap. No positive state was found to be stable in the gap. No negative state was found to be stable in the gap (though the crossing (0/−1) lies only 0.39 eV inside the conduction band).", "Counting from the valence-band top, the study from r²SCAN+rVV10's energies, in the same gap, has no level in the gap.", "At a charge of 0, it has 6 Se at 2.54 to 2.98 Å, where In had 6 Se at 2.69 to 2.87 Å.", "The remaining notes are on the crystal's structure and ground state.", "The crystal's relaxation moved far from the starting structure.", "The crystal's strongest bonds, judged by their lengths, formed layers before its relaxation, and now form a three-dimensional network.", "At its size, the gap in r²SCAN+rVV10 is typically 20 to 40% too narrow, by our tests, and can be under half the real one."]}, "run_times": {"this_property": ["Our DFT code, r²SCAN single point, 2 runs (20 atoms): 23 s (20 k-points) and 40 s (90 k-points) on 4 vCPUs.", "Our DFT code, r²SCAN single point with band energies, 3 runs (20 atoms, 20 k-points): from 16 s (bands at 30 k-points) to 25 s (bands at 75 k-points) on 16 vCPUs, summing to 66 s.", "Our DFT code, r²SCAN single point with band energies, 2 runs (20 atoms): 33 s (48 k-points, bands at 4 k-points) and 1.9 min (20 k-points, bands at 61 k-points) on 4 vCPUs.", "Our DFT code, HSE06 single point with band energies (20 atoms, 24 k-points, bands at 6 k-points): 3.7 min on 32 vCPUs (AMD EPYC).", "Our DFT code, r²SCAN DFPT Γ-point phonons, permittivity and Born charges with their ground state (20 atoms, 32 k-points, further k-points of its own for the field's response): 5.3 min on 16 vCPUs (Intel Xeon).", "pydefect, finite-size charge corrections, 18 runs: 2 to 3 s each on 4 vCPUs, summing to 49 s.", "Its runs, timed or not, include those on the perfect crystal, and the semilocal search for the defect's structures."]}}